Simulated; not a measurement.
{"formula": "RbMnPuS3", "space_group": "Cmcm", "property": "magnetic ordering temperature, exchange couplings and magnons", "method": {"name": "r²SCAN linear response, with a classical Monte Carlo", "program": "The DFT code and UppASD 6.0.2", "known_error": "On insulators it came within a fifth of the measured ordering temperature for 10 of 16 in our first test, but within a quarter for only 3 of 11 in a second, where it gave 0.5 to 5 times the measured one."}, "notes": ["These values belong to the calculated collinear order, which may well not be the real one, and another order would have others.", "The spins are turned slightly, with all the electrons free to relax, and the energy is mapped on E = −Σ J e·e over pairs of unit vectors, so a positive J favours parallel spins.", "The response is on a k-mesh of 96 points, with 132 empty bands and a smearing of 0.05 eV.", "The Curie–Weiss temperature is much rougher than an ordering temperature, and can have the wrong sign where couplings compete.", "With the same couplings, quantum spins S would have mean-field and Curie–Weiss temperatures (S + 1)/S times as large as these classical ones.", "For Cr, Mn, Fe and Ni, r²SCAN's couplings are about 1.1 to 1.7 times too strong (judging by Alaei et al., arXiv:2504.15764). Classical spins order too low, which partly hides that in the temperature.", "The remaining notes are on the crystal's structure and ground state.", "A partly filled 5f shell has several states in r²SCAN, and a calculation can end in one that is up to 0.1 eV per atom above the lowest, with another gap and another ranking of the magnetic orders.", "r²SCAN puts the filled 5f levels of plutonium too high and the empty ones too low, so the real gap may be much wider than r²SCAN's.", "The ground state's two gaps alone don't show whether spin–orbit coupling has inverted the bands.", "With spin–orbit coupling a gap in r²SCAN+rVV10 is usually too narrow, unless the bands are inverted, so it needn't be nearer the real one than the gap without.", "r²SCAN+rVV10 can choose the wrong magnetic order, or give one to a crystal that really has none."], "caution": "Some of these results are doubtful; see the notes after them.", "values": {"curie_temperature_K": null}, "structure": {"cell": {"a": 4.129, "b": 14.333, "c": 10.73}, "sites": [["Rb", "4c", 0, 0.2598, 0.25], ["Mn", "4c", 0, 0.5373, 0.25], ["Pu", "4a", 0, 0, 0], ["S", "4c", 0, 0.9443, 0.25], ["S", "8f", 0, 0.3777, 0.562]], "relaxed_in": "r²SCAN+rVV10", "starting_structure": "a calculated one from the Alexandria database"}, "ground_state": {"method": "r²SCAN+rVV10", "program": "dft", "energy_above_hull_meV_per_atom": 24, "magnetic_order": "ferrimagnetic"}, "notes_on_the_results": {"notes": ["Because of the f moments of Pu, none of the figures below is given as a value.", "In this calculation it is an insulator. Its spins are Mn 4.83 and Pu 4.84 μB, with what they induce around them. Spin–orbit coupling is left out, and the functional describes the f moments of Pu badly, so what follows may be far from the truth.", "The chief couplings in meV, each with the first atom's number of such neighbours and how their spins lie: Mn–Pu −15.6 (4 at 3.43 Å, opposed); Mn–Mn −19.8 (2 at 4.13 Å, parallel), −8.9 (2 at 5.47 Å, parallel), −4.4 (4 at 6.85 Å, parallel), −0.15 (4 at 8.38 Å, parallel); Pu–Pu −1.8 (2 at 4.13 Å, parallel).", "All of one atom's couplings add up to: Mn −12.3, Pu +59.6 meV. In such a sum each counts as positive where it favours this order. The model fades them out between 7 and 14 Å, and each sum is of the faded ones, though the chief couplings are given whole. In the model, parallel spins lie 63 meV per spin above this order, with the structure held.", "Cooled in UppASD, the model ends in a spiral or canted state, 7.4 meV per spin below this order. That gain is 38.6% of the cooled state's energy. In that state the Mn–Pu pairs at 3.43 Å that are opposed in this order have a mean cosine of −0.50, and the Mn–Mn pairs at 4.13 Å that are parallel in this order have a mean cosine of −0.50.", "In a classical Monte Carlo (UppASD) the cooled state orders at 29 K, against 155 K in mean field. That state isn't the collinear order that was calculated. Couplings from small turns may not hold so far from the calculated order, so they suggest only that turning some spins would lower it. In one direction its order has next to no stiffness, since its layers or chains are hardly coupled or since couplings cancel, and a lone layer or chain of such spins never quite orders. So the Monte Carlo's figure is only an estimate: the temperature at which the order spreads across the finite sample that was simulated, or across one of its layers. Whether and where the real crystal orders would depend on its anisotropy and on quantum fluctuations, which are left out. The Curie–Weiss temperature is −393 K for these classical spins.", "The remaining notes are on the crystal's structure and ground state.", "The ground state's moments on plutonium are the spins alone, without the orbital moments that spin–orbit coupling brings. The real moments on plutonium, and their order, may be quite different, or they may vanish."]}, "run_times": {"this_property": ["r²SCAN single point (12 atoms, 81 k-points, spin-polarised, light settings): 80 s on 4 vCPUs (Intel Xeon).", "r²SCAN single point with exchange couplings (12 atoms, 96 k-points, spin-polarised): 3.2 min on 16 vCPUs (AMD EPYC).", "UppASD, classical Heisenberg Monte Carlo temperature scan with the model's ground state (4 spins and 280 couplings per cell, supercells of some thousands of spins): 59 s on 16 vCPUs (Intel Xeon).", "Together these used 73 vCPU-minutes."]}}